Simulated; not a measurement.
{"formula": "Sc2RhIrGa4", "space_group": "Amm2", "property": "optical response and colour of a metal", "method": {"name": "r²SCAN", "program": "dft", "known_error": "In our tests on 21 metals, its reflectance near 633 nm missed the measured one by 4 percentage points in the median, but by 19 to 28 in copper, TiN and AuAl₂, and in an earlier test by 38 in VN."}, "notes": ["The spectrum is that of independent particles, without local fields or spin–orbit coupling. The free electrons' damping isn't calculated, but taken as 0.1 eV. The transitions between bands are smeared by 0.1 eV, and their lifetimes, which would smooth peaks and dips, are left out.", "A reflectance is a flat surface's at normal incidence, and the colour is that of its mirror reflection in daylight. They and ε are means over polarisations. The film is free-standing and has that mean ε, and the sunlight is AM1.5G. The sphere is far smaller than the wavelength, and a value for a range is a mean over photon energy.", "The lowest plasmon is taken as the first energy at which ε₁ rises through zero with an ε₂ under 2, or under 5 if that zero is sharp. The strongest peak of energy loss can lie far higher. Over 8 eV ε₁ often grazes zero, so the plasmon can be many eV wide, and another zero could have counted. Its energy hasn't been tested against measurement."], "structure": {"cell": {"a": 6.56, "b": 4.206, "c": 9.63}, "sites": [["Sc", "2a", 0, 0, 0], ["Sc", "2b", 0.5, 0, 0.1633], ["Rh", "2a", 0, 0, 0.2827], ["Ir", "2b", 0.5, 0, 0.8775], ["Ga", "4c", 0.1976, 0, 0.7133], ["Ga", "4c", 0.2992, 0, 0.4477]], "relaxed_in": "r²SCAN", "starting_structure": "a calculated one from the Open Quantum Materials Database"}, "values": {"unscreened_plasma_energy_of_free_electrons_eV": 4.78, "least_unscreened_plasma_energy_over_polarisations_eV": 4.36, "polarisation_of_plasmon_and_onset": "along b", "lowest_plasmon_eV": 16.06, "interband_onset_eV": null, "reflectance_percent": {"450 nm": 47, "550 nm": 47, "633 nm": 57, "650 nm": 57}, "permittivity_at_633_nm": {"ε1": -3.8, "ε2": 16}, "interband_ε2": {"0.5 eV": 51, "0.75 eV": 36, "1 eV": 28, "1.25 eV": 22, "1.5 eV": 18, "2 eV": 15, "3 eV": 13, "5 eV": 9.1}, "plasmonic_quality_−ε1/ε2_at_633_nm": 0.24, "colour_CIELAB": {"L*": 76, "a*": 7, "b*": 3, "C*": 8}, "sunlight_absorbed_by_an_opaque_piece_percent": 42, "daylight_through_a_10_nm_film_percent": 33, "width_of_hyperbolic_range_eV": 0.0, "absorption_of_a_small_sphere_in_water_um2_per_um3": {"400 to 700 nm": 18, "700 to 1350 nm": 6.0}, "mean_interband_ε2_from_800_to_2500_nm": 29}, "ground_state": {"method": "r²SCAN", "program": "dft", "energy_above_hull_meV_per_atom": 34, "magnetic_order": "none"}, "notes_on_the_results": {"notes": ["The free electrons' plasma energy is 4.78 eV (4.4 along a, 5.4 along b and 4.5 along c). The plasmon is given for light polarised along b, where the crystal conducts best. That polarisation's ε₁ first rises through zero at 2.47 eV, but with an ε₂ of 8.5 that is too damped to count as a plasmon. The lowest zero that is sharp, or has little loss, is the plasmon at 16.06 eV.", "Up to 8 eV, the mean ε₂ of the transitions between bands has a local peak of 15 at 2.7 eV. For light polarised along b, the ε₂ of the transitions between bands is already over 1 at 0.3 eV, the lowest energy that is looked at, so no onset is given. A clear window, in which it stays under 1 just above the plasmon, is looked for only where the plasmon lies under 5 eV.", "At 633 nm, by axis, ε is −4.7 + 17i along a, −9.4 + 13i along b and 2.5 + 17i along c. Depending on the polarisation, it reflects 57% along a, 65% along b and 49% along c, a contrast of 16 points.", "The absorption of a small sphere of it in water has no strong, clear peak between 0.5 and 5 eV, but rises to 56 μm² per μm³ by 5 eV. The sphere's plasmon needs ε₁ near −3.5 and a small ε₂.", "From 2.80 eV to 4.80 eV, ε₁ is negative for one polarisation and positive for another, and that is the widest of several such stretches. But to count as hyperbolic it has to be larger in size than ε₂ in both, and no such range is 0.05 eV wide. Within that stretch it comes nearest at 3.36 eV, where ε is −2.3 + 14i along a, 3.9 + 9.3i along b and −2.9 + 12i along c."]}, "run_times": {"this_property": ["r²SCAN single point with independent-particle optics (8 atoms, 480 k-points, 240-point k-mesh for the optics, 116 bands, k·p interpolation between the k-points): 1.8 min on 4 vCPUs (AMD EPYC)."]}}